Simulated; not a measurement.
{"formula": "RhAt3", "space_group": "C2/m", "property": "one free layer's structure and bands, and the energy to peel it off the crystal", "method": {"name": "r²SCAN+rVV10, with HSE06 for the gap that is marked so", "program": "dft", "known_error": "In our tests its exfoliation energies lay within the wide scatter of measurements for three crystals and 35% under the one measurement for a fourth, the gaps of 11 monolayers were on average a fifth narrower than tunnelling spectra give on a substrate (which itself narrows them), and the ionisation energies of three dichalcogenides were within 0.15 eV of the usual values on a substrate, so that with the narrow gaps their affinities came out 0.4 to 0.6 eV too large, while wide-gap BN's ionisation energy was 1.5 eV too small. Those tests were all without HSE06."}, "notes": ["Here k is in the reciprocal vectors of the layer's cell.", "The layer's other figures leave out spin–orbit coupling.", "The layer was relaxed with about 14 Å of vacuum between its images, keeping its symmetry, and wasn't tested for distortions or unstable vibrations. Its cell is converged to about 0.3% by its stress, with any steps made between relaxations in fixed cells.", "The space group and the ground state are the bulk crystal's, as are the sizes of the errors in the later notes, though their warnings about the method hold for the layer too.", "The remaining notes are on the crystal's structure and ground state.", "Nearly all the compounds of At from which the hull is built are copies of like elements' compounds, so a missing competing phase is likelier than usual.", "Spin–orbit coupling, left out unless a result names it, is strong in At. In our r²SCAN tests it raised four astatides' formation energies by 0.2 eV per At atom, lowered KAtF₄'s by as much, and narrowed the astatides' gaps by up to 0.9 eV.", "With spin–orbit coupling a gap in r²SCAN+rVV10 is usually too narrow, so it needn't be nearer the real one than the gap without."], "caution": "Some of these results are doubtful; see the notes after them.", "structure": {"free_layer": {"layer_group_in_its_standard_setting": "p-31m", "cell": {"a": 6.985, "b": 6.985, "gamma": 120.0}, "columns": ["element", "x", "y", "height_Å"], "atoms": [["Rh", 0.3333, 0.6667, 0.0], ["Rh", 0.6667, 0.3333, 0.0], ["At", 0.0, 0.6473, -1.572], ["At", 0.3527, 0.3527, -1.572], ["At", 0.6473, 0.0, -1.572], ["At", 0.0, 0.3527, 1.572], ["At", 0.3527, 0.0, 1.572], ["At", 0.6473, 0.6473, 1.572]], "relaxed_in": "r²SCAN+rVV10"}, "bulk_crystal": {"cell": {"a": 6.999, "b": 12.12, "c": 6.967, "beta": 107.72}, "sites": [["Rh", "4g", 0, 0.1666, 0], ["At", "4i", 0.22, 0, 0.2386], ["At", "8j", 0.2536, 0.1759, 0.7652]], "relaxed_in": "r²SCAN+rVV10", "starting_structure": "a guess, made by putting other elements into another crystal's structure, with its cell estimated from like compounds, by learned potentials and a fit to DFT's volumes"}}, "values": {"exfoliation_energy_meV_per_Å2": 17.3, "exfoliation_energy_meV_per_atom": 92, "layer_band_gap_eV": 1.25, "layer_gap_is_direct": null, "layer_least_direct_gap_eV": 1.27, "layer_least_direct_gap_at": "a point near k = (0.1, 0.07)", "layer_band_gap_hse06_eV": 1.74, "layer_band_gap_with_spin_orbit_eV": 0.18, "layer_ionisation_energy_eV": 5.32, "layer_electron_affinity_eV": 4.07, "layer_magnetic_order": "none", "layer_thickness_between_outermost_nuclei_Å": 3.14, "layer_strain_when_freed_percent": -0.2, "layer_spacing_in_the_crystal_Å": 6.64, "shortest_contact_between_layers_Å": 4.1}, "ground_state": {"method": "r²SCAN+rVV10", "program": "dft", "energy_above_hull_meV_per_atom": 0, "magnetic_order": "none"}, "notes_on_the_results": {"notes": ["The layer's gap comes out indirect, with its valence top at a point near k = (0.1, 0.07) and its conduction bottom at K, but by under 0.1 eV, too little for the method to settle.", "In HSE06, by the DFT code, at the same positions and without spin–orbit coupling, the layer's gap is 1.74 eV, direct or nearly so. The crystal's gap in HSE06 is 1.25 eV.", "In the DFT code's r²SCAN+rVV10, the layer's gap is 0.18 eV with spin–orbit coupling and 1.24 eV without. The gaps alone don't show whether it has inverted the bands.", "The shortest contact between the crystal's layers is At–At, which may be partly a chemical bond, unlike those in the van der Waals crystals of our tests.", "The remaining notes are on the crystal's structure and ground state.", "At its size, the gap in r²SCAN+rVV10 is typically 20 to 40% too narrow, by our tests, and can be under half the real one.", "Spin–orbit coupling takes the ground state's density of states at the Fermi level from 0.00 to 0.12 per eV per atom."]}, "run_times": {"this_property": ["r²SCAN+rVV10 single point, 7 runs (8 atoms): from 33 s (12 k-points, cell with vacuum) to 63 s (150 k-points) on 4 vCPUs (Intel Xeon), summing to 6.2 min.", "r²SCAN+rVV10 single point, 3 runs (8 atoms, 150 k-points): 9 to 25 s each on 16 vCPUs, summing to 53 s.", "r²SCAN+rVV10 relaxation in a fixed cell, 3 runs (8 atoms, 25 k-points, cell with vacuum, 3 steps): 91 s to 1.8 min each on 4 vCPUs (Intel Xeon), summing to 5.0 min.", "r²SCAN+rVV10 single point with band energies, 6 runs (8 atoms, cell with vacuum): from 12 s (16 k-points, bands at 28 k-points) to 36 s (16 k-points, bands at 84 k-points) on 16 vCPUs, summing to 2.2 min.", "HSE06 single point with band energies (8 atoms, 32 k-points, bands at 4 k-points, cell with vacuum): 95 s on 32 vCPUs (Intel Xeon).", "HSE06 single point with band energies (8 atoms, 4×4×4 k-mesh, bands at 6 k-points): 47 s on 16 vCPUs (AMD EPYC).", "r²SCAN+rVV10+SOC single point with band energies, 2 runs (8 atoms, 12 k-points, cell with vacuum): 60 s (bands at 13 k-points) and 11 min (with a search for the band edges over many further k-points) on 16 vCPUs.", "Together these used 5.8 vCPU-hours."]}}